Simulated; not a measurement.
{"formula": "C14H14ClNO6", "space_group": "P-1", "property": "electric field gradients and quadrupole couplings", "method": {"name": "r²SCAN+rVV10", "program": "dft", "known_error": "In our tests on 74 crystals, 83 quadrupole couplings of various elements lay typically 10% from the measured ones, and within 25% four times in five, though small ones can be far off."}, "notes": ["The gradients are for atoms at rest. Vzz is the tensor's principal value of largest size. A coupling is the size of eQVzz/h, for the isotope's tabulated quadrupole moment Q (Stone, IAEA, INDC(NDS)-0833, 2021). A site's number counts its element's sites in the structure's order.", "Our tests had no ²H, and no ¹⁴N in a molecule. Where water or a CH₃, NH₃ or NH₄ group turns, a measured coupling is an average, and can be far smaller.", "The remaining notes are on the crystal's structure and ground state.", "In a crystal of molecules, the gap in r²SCAN+rVV10 was typically 35 to 45% narrower than by G₀W₀ in our tests."], "caution": "Some of these results are doubtful; see the notes after them.", "structure": {"cell": {"a": 5.487, "b": 8.973, "c": 14.724, "alpha": 74.04, "beta": 82.18, "gamma": 72.84}, "sites": [["C", "2i", 0.0287, 0.2595, 0.2363], ["C", "2i", 0.0832, 0.6637, 0.0882], ["C", "2i", 0.1899, 0.1728, 0.0308], ["C", "2i", 0.1991, 0.8089, 0.4432], ["C", "2i", 0.2405, 0.0209, 0.1097], ["C", "2i", 0.2737, 0.1363, 0.249], ["C", "2i", 0.2886, 0.8354, 0.5196], ["C", "2i", 0.2986, 0.3382, 0.5123], ["C", "2i", 0.3393, 0.6188, 0.8519], ["C", "2i", 0.3604, 0.7079, 0.3909], ["C", "2i", 0.3726, 0.0331, 0.1892], ["C", "2i", 0.3867, 0.3663, 0.588], ["C", "2i", 0.4375, 0.1249, 0.3236], ["C", "2i", 0.4577, 0.2385, 0.4577], ["H", "2i", 0.0029, 0.8644, 0.4246], ["H", "2i", 0.0644, 0.3338, 0.8542], ["H", "2i", 0.0611, 0.9904, 0.135], ["H", "2i", 0.1076, 0.5585, 0.0608], ["H", "2i", 0.1015, 0.393, 0.4946], ["H", "2i", 0.1619, 0.9104, 0.5618], ["H", "2i", 0.1697, 0.3004, 0.3651], ["H", "2i", 0.2633, 0.6633, 0.1111], ["H", "2i", 0.2637, 0.445, 0.6296], ["H", "2i", 0.2942, 0.5055, 0.8871], ["H", "2i", 0.3324, 0.0481, 0.742], ["H", "2i", 0.3661, 0.9236, 0.0804], ["H", "2i", 0.4343, 0.6558, 0.8987], ["H", "2i", 0.4558, 0.6063, 0.787], ["O", "2i", 0.0166, 0.8084, 0.0135], ["O", "2i", 0.052, 0.6365, 0.7191], ["O", "2i", 0.1064, 0.7461, 0.831], ["O", "2i", 0.3245, 0.2646, 0.0087], ["O", "2i", 0.3445, 0.9742, 0.6682], ["O", "2i", 0.3996, 0.0667, 0.8007], ["N", "2i", 0.3459, 0.2234, 0.382], ["Cl", "2i", 0.2384, 0.6703, 0.299]], "relaxed_in": "r²SCAN+rVV10", "starting_structure": "a measured one from the Crystallography Open Database"}, "values": {"sites": {"C1": {"Vzz_1e21_V_per_m2": -3.06, "asymmetry": 0.91}, "C2": {"Vzz_1e21_V_per_m2": 4.94, "asymmetry": 0.06}, "C3": {"Vzz_1e21_V_per_m2": 3.57, "asymmetry": 0.88}, "C4": {"Vzz_1e21_V_per_m2": 2.7, "asymmetry": 0.22}, "C5": {"Vzz_1e21_V_per_m2": -1.35, "asymmetry": 0.82}, "C6": {"Vzz_1e21_V_per_m2": -0.94, "asymmetry": 0.72}, "C7": {"Vzz_1e21_V_per_m2": 2.48, "asymmetry": 0.31}, "C8": {"Vzz_1e21_V_per_m2": 2.19, "asymmetry": 0.27}, "C9": {"Vzz_1e21_V_per_m2": 5.32, "asymmetry": 0.07}, "C10": {"Vzz_1e21_V_per_m2": -3.47, "asymmetry": 0.89}, "C11": {"Vzz_1e21_V_per_m2": 3.69, "asymmetry": 0.93}, "C12": {"Vzz_1e21_V_per_m2": 2.69, "asymmetry": 0.22}, "C13": {"Vzz_1e21_V_per_m2": 2.8, "asymmetry": 0.52}, "C14": {"Vzz_1e21_V_per_m2": -2.96, "asymmetry": 0.02}, "H1": {"Vzz_1e21_V_per_m2": 2.79, "asymmetry": 0.07, "isotope": "2H", "quadrupole_coupling_size_MHz": 0.193, "highest_NQR_line_MHz": 0.148}, "H2": {"Vzz_1e21_V_per_m2": 2.7, "asymmetry": 0.08, "isotope": "2H", "quadrupole_coupling_size_MHz": 0.187, "highest_NQR_line_MHz": 0.143}, "H3": {"Vzz_1e21_V_per_m2": 2.74, "asymmetry": 0.03, "isotope": "2H", "quadrupole_coupling_size_MHz": 0.19, "highest_NQR_line_MHz": 0.144}, "H4": {"Vzz_1e21_V_per_m2": 2.7, "asymmetry": 0.1, "isotope": "2H", "quadrupole_coupling_size_MHz": 0.186, "highest_NQR_line_MHz": 0.144}, "H5": {"Vzz_1e21_V_per_m2": 2.89, "asymmetry": 0.09, "isotope": "2H", "quadrupole_coupling_size_MHz": 0.2, "highest_NQR_line_MHz": 0.154}, "H6": {"Vzz_1e21_V_per_m2": 2.96, "asymmetry": 0.05, "isotope": "2H", "quadrupole_coupling_size_MHz": 0.205, "highest_NQR_line_MHz": 0.156}, "H7": {"Vzz_1e21_V_per_m2": 2.83, "asymmetry": 0.23, "isotope": "2H", "quadrupole_coupling_size_MHz": 0.196, "highest_NQR_line_MHz": 0.158}, "H8": {"Vzz_1e21_V_per_m2": 2.79, "asymmetry": 0.09, "isotope": "2H", "quadrupole_coupling_size_MHz": 0.193, "highest_NQR_line_MHz": 0.149}, "H9": {"Vzz_1e21_V_per_m2": 2.8, "asymmetry": 0.07, "isotope": "2H", "quadrupole_coupling_size_MHz": 0.194, "highest_NQR_line_MHz": 0.149}, "H10": {"Vzz_1e21_V_per_m2": 2.66, "asymmetry": 0.11, "isotope": "2H", "quadrupole_coupling_size_MHz": 0.184, "highest_NQR_line_MHz": 0.143}, "H11": {"Vzz_1e21_V_per_m2": 1.35, "asymmetry": 0.34, "isotope": "2H", "quadrupole_coupling_size_MHz": 0.093, "highest_NQR_line_MHz": 0.078}, "H12": {"Vzz_1e21_V_per_m2": 2.66, "asymmetry": 0.02, "isotope": "2H", "quadrupole_coupling_size_MHz": 0.184, "highest_NQR_line_MHz": 0.139}, "H13": {"Vzz_1e21_V_per_m2": 2.67, "asymmetry": 0.09, "isotope": "2H", "quadrupole_coupling_size_MHz": 0.185, "highest_NQR_line_MHz": 0.143}, "H14": {"Vzz_1e21_V_per_m2": 2.74, "asymmetry": 0.1, "isotope": "2H", "quadrupole_coupling_size_MHz": 0.189, "highest_NQR_line_MHz": 0.147}, "O1": {"Vzz_1e21_V_per_m2": 15.6, "asymmetry": 0.38, "isotope": "17O", "quadrupole_coupling_size_MHz": 9.67, "highest_NQR_line_MHz": 2.83}, "O2": {"Vzz_1e21_V_per_m2": -13.6, "asymmetry": 0.29, "isotope": "17O", "quadrupole_coupling_size_MHz": 8.43, "highest_NQR_line_MHz": 2.49}, "O3": {"Vzz_1e21_V_per_m2": 16.2, "asymmetry": 0.36, "isotope": "17O", "quadrupole_coupling_size_MHz": 10.0, "highest_NQR_line_MHz": 2.93}, "O4": {"Vzz_1e21_V_per_m2": -14.7, "asymmetry": 0.04, "isotope": "17O", "quadrupole_coupling_size_MHz": 9.07, "highest_NQR_line_MHz": 2.72}, "O5": {"Vzz_1e21_V_per_m2": -11.6, "asymmetry": 0.85, "isotope": "17O", "quadrupole_coupling_size_MHz": 7.17, "highest_NQR_line_MHz": 1.94}, "O6": {"Vzz_1e21_V_per_m2": 11.2, "asymmetry": 0.21, "isotope": "17O", "quadrupole_coupling_size_MHz": 6.95, "highest_NQR_line_MHz": 2.07}, "N": {"Vzz_1e21_V_per_m2": -5.98, "asymmetry": 0.69, "isotope": "14N", "quadrupole_coupling_size_MHz": 2.96, "highest_NQR_line_MHz": 2.73}, "Cl": {"Vzz_1e21_V_per_m2": 34.2, "asymmetry": 0.12, "Vzz_axis": "towards a neighbouring C", "isotope": "35Cl", "quadrupole_coupling_size_MHz": 67.6, "highest_NQR_line_MHz": 33.9}}}, "ground_state": {"method": "r²SCAN+rVV10", "program": "dft", "energy_above_hull_meV_per_atom": 237, "magnetic_order": "none"}, "notes_on_the_results": {"notes": ["By Löwdin's projections, Cl's p orbital along the axis of Vzz holds 1.28 electrons, and the two across it 1.94 each on average. These counts move charge from anions to cations, so they compare only between sites with like neighbours, and to about 0.03 electron. In our tests such counts followed large changes of a gradient, but not always those of about 10%.", "Where the asymmetry is near 1, Vzz's sign and axis say little.", "The remaining notes are on the crystal's structure and ground state.", "Its volume ends 5% smaller than in the measured structure from which it began. The calculation leaves out thermal and zero-point expansion."]}, "run_times": {"this_property": ["r²SCAN+rVV10 single point with electric field gradients (72 atoms, 64 k-points): 41 s on 16 vCPUs (Intel Xeon).", "r²SCAN+rVV10 single point (72 atoms, 64 k-points): 78 s on 16 vCPUs (Intel Xeon).", "Together these used 32 vCPU-minutes."]}}